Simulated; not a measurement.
{"formula": "KLuW2O8", "space_group": "C2/c", "property": "the electronic and static permittivities, Born charges and optical vibrations at Γ", "method": {"name": "the dielectric response, starting from the crystal as relaxed in RPBE", "program": "our DFT code", "run_in": "RPBE", "as_run": ["Our DFT code calculated the response to a field and the vibrations at Γ by perturbation theory in RPBE, for the relaxed crystal."], "by_quantity": ["birefringence: RPBE, of the electrons alone, at long wavelengths; in size", "refractive index: RPBE, of the electrons alone, at long wavelengths"], "in_general": "Perturbation theory gives the electronic permittivity and, except in most magnets, the Born charges. Where it can't take the ground state's functional, another stands in. Harmonic vibrations give the ions' part. Against measurements, r²SCAN's electronic permittivity was typically 5% off (HSE06's 2%), at worst 31% high or 66% low, and the top frequency 3%. Across 120 crystals, r²SCAN's static permittivity was typically 4% off below 20, and 21% above. Our DFT code gives the electrons' response and force constants. A repeat uses VASP. Our own scripts take slopes where runs give only forces or Berry phases, impose symmetry and sum rules, find the modes, and apply Gonze and Lee's formulas."}, "notes": ["Our DFT code calculated the response to a field and the vibrations at Γ by perturbation theory in RPBE, for the relaxed crystal."], "structure": {"cell": {"a": 11.079, "b": 10.444, "c": 7.778, "beta": 131.74}, "sites": [["K", "4e", 0, 0.1998, 0.25], ["Lu", "4e", 0, 0.7765, 0.25], ["W", "8f", 0.195, 0.4961, 0.2342], ["O", "8f", 0.0158, 0.3912, 0.9571], ["O", "8f", 0.1401, 0.0935, 0.7046], ["O", "8f", 0.1904, 0.4224, 0.4371], ["O", "8f", 0.2073, 0.1473, 0.1145]], "relaxed_in": "RPBE", "starting_structure": "a measured one from the Crystallography Open Database"}, "values": {"electronic_permittivity": 4.13, "static_permittivity": 14.0, "refractive_index": 2.031, "birefringence": 0.081, "lowest_optical_vibration_at_Γ_in_cm⁻¹": 51, "highest_vibration_at_Γ_without_the_longitudinal_shift_in_cm⁻¹": 902, "highest_vibration_at_Γ_with_the_longitudinal_shift_in_cm⁻¹": 902}, "notes_on_the_results": {"notes": ["Electronic permittivity ε∞, with the ions held: 3.93 along b, and from 4.19 to 4.26 in the plane of a and c, with a mean of 4.13. Well below the gap and above the vibrations, the mean gives a refractive index of 2.031, and the birefringence is 0.081.", "Born charges in e, as means over directions, with their range over an element's sites: K +1.27, Lu +4.75, W +5.42, O −2.36 to −1.84.", "Static permittivity, with the ions free and the cell held: 13.5 along b, and from 13.0 to 15.6 in the plane of a and c, with a mean of 14.0. Of the 9.91 that the ions add to the mean, 1.21 comes from the vibration at 129 cm⁻¹ (kinetic energy 60% K, 16% Lu, 13% W and 10% O), 1.15 from that at 134 cm⁻¹ (61% K, 19% W and 11% O) and 1.03 from that at 153 cm⁻¹ (40% W, 38% Lu and 20% O). The lowest vibration that adds 0.1 or more is at 95 cm⁻¹ (47% W and 42% Lu), and adds 0.75. The polar vibrations' mean frequency, weighted by what each adds and taken over inverse squares, is 152 cm⁻¹.", "Optical vibrations at Γ, without the longitudinal shift, run from 51 to 902 cm⁻¹, and number 69. The lowest one's kinetic energy is 56% Lu and 35% W, and the highest one's 96% O. With the field that a long polar wave brings, the polar vibrations reach 897 cm⁻¹ at most, so the highest frequency is still the 902 of one that isn't polar."]}, "run_times": {"this_calculation": ["Our DFT code, RPBE DFPT Γ-point phonons, permittivity and Born charges with their ground state (24 atoms, 3×3×3 k-mesh, further k-points of its own for the field's response): 35 s on 16 vCPUs (AMD EPYC)."]}}